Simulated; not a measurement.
{"film": "amorphous In–Ga oxide (In:Ga = 3:1)", "defect": "one added O", "series": "Added O atoms in amorphous In–Ga oxide (In:Ga = 3:1), from site to site", "method": "Plane-wave PAW DFT in our DFT code, at the one k-point (¼, ¼, ¼) and at the film's own fixed lattice. r²SCAN found the structures, with the middle of a smooth cutoff at 330 eV in the searches and then at 540 eV. HSE06, DD-PBE0 and HISS are single points at those structures, at 510 eV. DD-PBE0 has 1/ε∞ = 0.255 of exact exchange, by the film's calculated ε∞, and HISS is a double range-separated hybrid. An even number of electrons was relaxed without spin, and then tested for a lower magnetic state in r²SCAN, but in the hybrids only at a peroxide's saddles with a narrow gap. \"HSE06, relaxed\" is no single point, but has each structure converged again in HSE06. At each charge DFT relaxed starting structures about the site. Where a first round of those gave a form of the wanted sort, with an even number of electrons, a learned potential proposed more. The lowest form of that sort was taken, which needn't be the lowest in the cell. Where hops were searched, it then settled, step by step, into any lower minimum that it reaches with its charge kept, either over less than 0.2 eV or, if that minimum is no hop away, by a way no higher than its lowest hop. The film wasn't annealed about it. At −2 the added O is an oxide ion like the rest, and is taken to be the one that is left over when all O are matched to the perfect film's sites by the least movement. At 0 two O are bonded, as a peroxide. The first starts lay within about 3.5 Å of the chosen O, and were followed wherever they relaxed to. The charge −1, which has one hole within 4.2 Å of the added O, was searched from their forms. A single hole counts as trapped if two atoms have at least 0.45 of its spin in r²SCAN, by Hirshfeld's moments. r²SCAN tends to spread a hole, and to distort the film too little about it. It may find none where a hybrid would, and the hybrids' single points may bind one too weakly. That, or a missed form, would make the correlation energy U too low. So a hole was also relaxed in HSE06 directly, with the metals pushed back from one O near the defect, and the spin set there. It began from r²SCAN's lowest minimum, or from the form with no hole, and r²SCAN's starts may include its result. In \"HSE06, relaxed\", levels and comparisons between sites take the lower of the two forms, unless that hole went over 4.2 Å away. Where it's over 0.1 eV the lower, those comparisons leave out the other methods' values that involve this charge, as a film's means always do. They leave out those values in every method where HSE06's hole didn't stay at the defect, and r²SCAN's lies over 0.2 eV above one that spread or went elsewhere. A hop moves the defect by over 1.5 Å, or changes which anions are bonded to each other. It keeps its charge all the way, and in r²SCAN has a barrier back of at least 0.15 eV. Ways on which the charge leaves for a band weren't aimed at, and don't count. An oxide ion often moves by pushing on the next, so any O within 3 Å of it may make that move. But where the spare's own place moves no more than 1.5 Å, it's called a rearrangement, and isn't ranked among the ion's hops. A peroxide's paths were searched without spin, so a lower one on which its two holes part would be missed. A hop's barrier is r²SCAN's highest saddle over the start, with no zero-point energy or correction for images. Where it has several, those within 0.1 eV of that one were tested too, and some lower ones, as where its prefactor is large. So was every saddle at which a peroxide's bond is over 1.6 Å long, or shared with a third O, as the hybrids raise those. Its rate adds the waiting time over any of them that lengthens the wait by a quarter or more in some method. An untested one may still be the slowest. A rate is along that one way, and counts no time in any minimum but the start. A hop's end may fall further. A single hop may be undone, so these aren't the activation energies of diffusion. Climbing-image nudged elastic bands (NEBs) ran towards the likeliest neighbouring minima. A saddle was sought at each hump, and any that converged was relaxed down both sides, until saddles, or NEBs with no hump, joined the two ends, or a few rounds had run. The lowest hops found are given, with each sort of end in turn. Rates are from harmonic transition-state theory with quantum modes and no thermal expansion, times Skodje and Truhlar's tunnelling factor for a parabolic barrier. A prefactor is one saddle's rate divided by exp(−barrier/kT), so it includes the zero-point energy, which the barrier leaves out. Every method's rate has r²SCAN's prefactor, in which any other mode within 15 cm⁻¹ of zero counts as 15. The modes are the whole cell's, at the lower cutoff. Structures and charges are r²SCAN's. A way that was still unjoined after a few rounds of NEBs was dropped, unless those put it under every joined hop, in which case more were run. In, Ga and Zn count as bonded to O, F or N within 2.65, 2.35 and 2.5 Å, and to Cl within 0.35 more. Two anions are bonded within 2.1 Å, or 2.3 with Cl. A metal's count of O leaves out an added O₂. Its bond to O is broken or made if it passes that length by 0.15 Å on both sides.", "film's_making": "The film is modelled by 8 cubic, periodic and stoichiometric cells of 180 atoms, with no surface and no hydrogen of their own. A learned potential cooled each from a melt, at 10 K/ps from 1,900 to 700 K, at no pressure. r²SCAN relaxed the cells to zero pressure, though a cube keeps a shear stress of about 1 GPa, and aged them: it put a vacancy (neutral, and +2) or a proton at each O, or a hydride beside each metal atom, relaxed, undid that and relaxed again, and kept any form that was over 0.04 eV lower with no O–O or metal–metal bond. A wider search can still find lower ones. A sputtered or ALD film isn't made so, and its structure may differ.", "known_errors": "At 14 sites of seven such defects in two compositions, r²SCAN's search was repeated with about twice the starts and paths. Two, of F and Cl in an O's place, found lower starts and hadn't ended. Of the others' 14 lowest barriers, eight stayed within 0.05 eV, and six fell, by 3 to 23%, so a lower hop is often missed. Converged again in cells four times as large, in r²SCAN at the lower cutoff, 13 barriers moved by 0.06 eV (root mean square; 4% of their mean), and one of them by about 20%. Another, which moves 26 atoms, didn't converge there. At the same structures, 94 r²SCAN barriers, none of them O₂'s, differed in VASP by 0.05 eV (root mean square; 4% of their mean), and the oxide ion's by 9%. Against the RPA at the same structures, 131 barriers of F, Cl, N₂ and the oxide ion differed by 8% in r²SCAN, 4% in HSE06, 5% in DD-PBE0 and 14% in HISS (root mean squares, over their mean of 1.3 eV). But 31 of a peroxide were on average 5% under the RPA's in r²SCAN, and 28% over it in HSE06, 33% in DD-PBE0 and 55% in HISS. These defects' prefactors weren't tested, and nor was the harmonic approximation.", "lab_check": "We know of no measured barrier or rate that is surely this defect's, so these values are unchecked.", "cell": {"atoms": "In54 Ga18 O108", "side_Å": 13.36, "film's_density_g/cm³": 6.51}, "site": "cell 2, site 76, an O that was chosen at random, apart from its cell's others, though its defect then led to a lower form of the cell", "charges": [{"charge": "−2", "start": {"it_is": "an oxide ion", "its_anions": [{"atom": "O", "its_metals_(and_how_many_O_each_has)": "Ga at 1.82 Å (4 O), In at 2.13 Å (5 O), In at 2.19 Å (6 O), In at 2.37 Å (6 O)", "Bader_charge_e": -1.3}]}, "other_charges'_lowest_forms,_with_electrons_at_the_conduction_edge": {"0": {"away_Å": 1.1, "over_this_start,_with_that_move_but_no_barrier_eV": {"r²SCAN": 1.05, "HSE06": 1.16, "DD-PBE0": 1.81, "HISS": 1.92, "HSE06, relaxed": 1.31}}, "−1": {"away_Å": 0.7, "over_this_start,_with_that_move_but_no_barrier_eV": {"r²SCAN": 1.15, "HSE06": 1.4, "DD-PBE0": 1.73, "HISS": 1.85, "HSE06, relaxed": 1.49}}}, "search": "47 relaxations at neighbouring places, 41 NEBs and 36 saddles, some of which may be the same", "hops": [{"hop": "the spare oxide ion moves on", "the_spare's_place_moves,_whichever_O_takes_it,_by_Å": 5.04, "saddles_on_the_way": 5, "film's_change": {"furthest_move": "O by 2.28 Å", "move_over_0.5_Å": "9 O, 3 In and 1 Ga", "bonds_broken": "11 In–O and 2 Ga–O", "bonds_made": "10 In–O and 2 Ga–O"}, "saddle": {"its_unstable_mode_moves_most": "O", "moving_O's_metals": "In at 2.07 Å (4 O), In at 2.22 Å (7 O), In at 2.50 Å (5 O)", "atoms_within_3.5_Å_of_the_moving_O_xyz": "O 0.00 0.00 0.00; In 1.31 -1.52 0.51; In -1.58 1.42 -0.64; Ga -1.78 -1.56 0.46; In 1.80 1.23 -1.22; O 0.26 2.55 -0.83; O -0.30 -2.63 1.16; O -2.89 -0.35 -0.53; O 0.22 0.00 3.02; O -1.39 -0.06 -2.78; O -0.05 -2.75 -1.55; In 1.73 1.35 2.31; O 2.73 -0.51 1.67; O 1.84 0.00 -2.86; O -2.81 1.50 1.41", "imaginary_wavenumber_cm⁻¹": 182}, "end": {"it_is": "an oxide ion", "its_anions": [{"atom": "O", "its_metals_(and_how_many_O_each_has)": "In at 2.15 Å (6 O), In at 2.16 Å (6 O), In at 2.21 Å (6 O), In at 2.30 Å (6 O)", "Bader_charge_e": -1.31}]}, "end_over_the_start_eV": {"r²SCAN": 0.6, "HSE06": 0.45, "DD-PBE0": 0.44, "HISS": 0.25, "HSE06, relaxed": 0.49}, "barrier_eV": {"r²SCAN": 0.9, "HSE06": 0.82, "DD-PBE0": 0.82, "HISS": 0.74, "HSE06, relaxed": 0.87}, "barrier's_range_across_methods": {"eV": 0.16, "percent_of_their_mean": 20}, "zero-point_change_eV": 0.01, "other_saddles_that_slow_it": [{"over_r²SCAN's_highest_eV": {"r²SCAN": -0.23, "HSE06": -0.17, "DD-PBE0": -0.16, "HISS": -0.07}, "imaginary_wavenumber_cm⁻¹": 67, "zero-point_change_eV": -0.01, "prefactor_THz": {"100 °C": 0.79, "250 °C": 0.78, "400 °C": 0.77}}], "rates": {"100 °C": {"prefactor_THz": 0.73, "log10_of_the_rate_per_second": {"r²SCAN": -0.3, "HSE06": 0.8, "DD-PBE0": 0.8, "HISS": 1.8, "HSE06, relaxed": 0.2}, "range_in_decades": 2.2}, "250 °C": {"prefactor_THz": 0.79, "log10_of_the_rate_per_second": {"r²SCAN": 3.2, "HSE06": 4.0, "DD-PBE0": 4.0, "HISS": 4.7, "HSE06, relaxed": 3.5}, "range_in_decades": 1.5}, "400 °C": {"prefactor_THz": 0.83, "log10_of_the_rate_per_second": {"r²SCAN": 5.1, "HSE06": 5.7, "DD-PBE0": 5.8, "HISS": 6.3, "HSE06, relaxed": 5.4}, "range_in_decades": 1.1}}, "notes": ["Its rates count the other saddle given too, while the barrier and the prefactor beside them are those of r²SCAN's highest alone. A height over it is from single points at both saddles, as the search left them, with spin tested only at a narrow gap. Relaxed HSE06 takes HSE06's.", "Much of the cell rearranges on the way, so its barrier and prefactor may depend strongly on the cell's size."]}, {"hop": "the spare oxide ion moves on", "the_spare's_place_moves,_whichever_O_takes_it,_by_Å": 5.9, "saddles_on_the_way": 1, "film's_change": {"furthest_move": "O by 2.11 Å", "move_over_0.5_Å": "14 O, 7 In and 2 Ga", "bonds_broken": "15 In–O and 3 Ga–O", "bonds_made": "12 In–O and 3 Ga–O"}, "saddle": {"its_unstable_mode_moves_most": "O", "moving_O's_metals": "In at 1.95 Å (6 O), In at 2.05 Å (6 O), In at 2.26 Å (6 O)", "atoms_within_3.5_Å_of_the_moving_O_xyz": "O 0.00 0.00 0.00; In 0.84 -0.91 1.51; In -1.13 -0.40 -1.66; In -0.65 2.15 0.26; O 0.17 1.67 -1.64; O -2.25 0.97 1.09; O 0.85 2.15 1.66; In 2.40 1.39 -1.09; O 1.76 -2.46 0.01; O -0.59 -2.57 1.49; O 2.97 0.19 0.85; O 0.24 -1.22 -2.92; O -2.57 -1.83 -0.90; O -0.35 -0.07 3.29; Ga -2.26 -2.42 0.81; O -2.83 0.82 -1.79", "imaginary_wavenumber_cm⁻¹": 65}, "end": {"it_is": "an oxide ion", "its_anions": [{"atom": "O", "its_metals_(and_how_many_O_each_has)": "Ga at 1.86 Å (4 O), Ga at 1.91 Å (5 O), In at 2.11 Å (6 O)", "Bader_charge_e": -1.32}]}, "end_over_the_start_eV": {"r²SCAN": 0.78, "HSE06": 0.75, "DD-PBE0": 0.76, "HISS": 0.78, "HSE06, relaxed": 0.8}, "barrier_eV": {"r²SCAN": 1.42, "HSE06": 1.29, "DD-PBE0": 1.29, "HISS": 1.22, "HSE06, relaxed": 1.34}, "barrier's_range_across_methods": {"eV": 0.19, "percent_of_their_mean": 15}, "zero-point_change_eV": 0.01, "rates": {"100 °C": {"prefactor_THz": 1.0, "log10_of_the_rate_per_second": {"r²SCAN": -7.1, "HSE06": -5.4, "DD-PBE0": -5.5, "HISS": -4.5, "HSE06, relaxed": -6.1}, "range_in_decades": 2.6}, "250 °C": {"prefactor_THz": 1.1, "log10_of_the_rate_per_second": {"r²SCAN": -1.6, "HSE06": -0.4, "DD-PBE0": -0.4, "HISS": 0.3, "HSE06, relaxed": -0.9}, "range_in_decades": 1.9}, "400 °C": {"prefactor_THz": 1.2, "log10_of_the_rate_per_second": {"r²SCAN": 1.5, "HSE06": 2.4, "DD-PBE0": 2.4, "HISS": 2.9, "HSE06, relaxed": 2.0}, "range_in_decades": 1.4}}, "notes": ["Much of the cell rearranges on the way, so its barrier and prefactor may depend strongly on the cell's size."]}], "barriers_of_the_other_hops_that_were_found,_in_r²SCAN_at_the_lower_cutoff_eV": [1.63, 1.63, 1.83, 1.83, 1.98, 2.19], "notes": ["While its hops were searched, it settled 0.17 eV under the first search's lowest form, in r²SCAN, and they start from there."]}, {"charge": "0", "start": {"it_is": "a peroxide ion", "bonds": ["O–O at 1.453 Å"], "its_anions": [{"atom": "O", "its_metals_(and_how_many_O_each_has)": "In at 2.16 Å (5 O), In at 2.25 Å (6 O), In at 2.45 Å (6 O)", "Bader_charge_e": -0.71}, {"atom": "O", "its_metals_(and_how_many_O_each_has)": "Ga at 2.01 Å (5 O), In at 2.10 Å (6 O)", "Bader_charge_e": -0.69}]}, "other_charges'_lowest_forms,_with_electrons_at_the_conduction_edge": {"−1": {"away_Å": 1.4, "over_this_start,_with_that_move_but_no_barrier_eV": {"r²SCAN": 0.09, "HSE06": 0.24, "DD-PBE0": -0.08, "HISS": -0.07, "HSE06, relaxed": 0.19}}, "−2": {"away_Å": 1.1, "over_this_start,_with_that_move_but_no_barrier_eV": {"r²SCAN": -1.05, "HSE06": -1.16, "DD-PBE0": -1.81, "HISS": -1.92, "HSE06, relaxed": -1.31}}}, "search": "36 relaxations at neighbouring places, 20 NEBs and 24 saddles, some of which may be the same", "hops": [{"hop": "the O–O bond passes to another pair of O", "saddles_on_the_way": 1, "film's_change": {"furthest_move": "O by 1.61 Å", "move_over_0.5_Å": "3 O, 1 In and 1 Ga", "bonds_broken": "2 In–O and 1 Ga–O", "bonds_made": "1 In–O"}, "saddle": {"its_unstable_mode_moves_most": "O", "bonds": ["O–O at 1.981 Å", "O–O at 1.981 Å"], "its_anions": [{"atom": "O", "its_metals_(and_how_many_O_each_has)": "Ga at 2.06 Å (5 O), In at 2.26 Å (6 O), In at 2.49 Å (6 O)", "Bader_charge_e": -1.0}, {"atom": "O", "its_metals_(and_how_many_O_each_has)": "In at 2.11 Å (4 O), In at 2.17 Å (6 O), In at 2.39 Å (6 O)", "Bader_charge_e": -1.06}, {"atom": "O", "its_metals_(and_how_many_O_each_has)": "Ga at 1.89 Å (5 O), In at 2.04 Å (5 O)", "Bader_charge_e": -0.71}], "moving_O's_metals": "Ga at 1.89 Å (5 O), In at 2.04 Å (5 O)", "atoms_within_3.5_Å_of_the_moving_O_xyz": "O 0.00 0.00 0.00; Ga -0.71 -1.63 0.63; O 1.93 0.43 0.15; O -1.89 -0.36 -0.48; In -0.05 1.69 -1.15; O -0.19 0.07 -2.76; O -1.69 1.66 1.61; O 0.89 -2.46 1.21; O -1.59 -1.15 2.15; In 2.61 -1.52 0.59; O 1.40 0.08 2.97; O 1.14 -2.65 -1.58; In -0.20 1.43 3.00; In -3.14 0.15 1.33; O -1.18 -3.21 -0.28; O -0.01 3.48 0.04", "imaginary_wavenumber_cm⁻¹": 324}, "end": {"it_is": "a peroxide ion", "bonds": ["O–O at 1.481 Å"], "its_anions": [{"atom": "O", "its_metals_(and_how_many_O_each_has)": "Ga at 1.88 Å (4 O), In at 2.18 Å (6 O)", "Bader_charge_e": -0.73}, {"atom": "O", "its_metals_(and_how_many_O_each_has)": "In at 2.26 Å (6 O), In at 2.31 Å (6 O)", "Bader_charge_e": -0.7}]}, "end_over_the_start_eV": {"r²SCAN": -0.15, "HSE06": -0.28, "DD-PBE0": -0.29, "HISS": -0.52, "HSE06, relaxed": -0.27}, "barrier_eV": {"r²SCAN": 1.18, "HSE06": 1.54, "DD-PBE0": 1.56, "HISS": 1.78, "HSE06, relaxed": 1.53}, "barrier's_range_across_methods": {"eV": 0.59, "percent_of_their_mean": 39}, "zero-point_change_eV": -0.01, "rates": {"100 °C": {"prefactor_THz": 28.0, "log10_of_the_rate_per_second": {"r²SCAN": -2.6, "HSE06": -7.3, "DD-PBE0": -7.7, "HISS": -10.6, "HSE06, relaxed": -7.2}, "range_in_decades": 8.0}, "250 °C": {"prefactor_THz": 27.0, "log10_of_the_rate_per_second": {"r²SCAN": 2.0, "HSE06": -1.4, "DD-PBE0": -1.6, "HISS": -3.7, "HSE06, relaxed": -1.3}, "range_in_decades": 5.7}, "400 °C": {"prefactor_THz": 27.0, "log10_of_the_rate_per_second": {"r²SCAN": 4.6, "HSE06": 1.9, "DD-PBE0": 1.7, "HISS": 0.1, "HSE06, relaxed": 2.0}, "range_in_decades": 4.5}}}], "barriers_of_the_other_hops_that_were_found,_in_r²SCAN_at_the_lower_cutoff_eV": [1.27, 1.29, 1.32, 1.53, 1.56, 1.63, 1.72], "notes": ["r²SCAN's search also met a minimum 0.14 eV under the start, with the defect 3.0 Å away and 5 of the atoms moved by over 0.5 Å.", "In r²SCAN, HSE06, DD-PBE0, HISS and relaxed HSE06, another charge's lowest form lies under the top of every hop that was found, so it may sooner change its charge in a film that has free electrons. Doing so in place may take more."]}], "note_on_the_runs": "A run of rough relaxations has up to four, with the time of all and the steps of the longest.", "run_times": ["rough r²SCAN relaxations of a search, in our DFT code, 22 runs (181 atoms): 242 to 1,984 s each on 4 vCPUs (AMD EPYC, AMD EPYC 9755, Intel Xeon).", "rough r²SCAN bands, with their saddles and descents, in our DFT code, 61 runs (181 atoms): 500 to 6,048 s each on 4 vCPUs (AMD EPYC, AMD EPYC 9755, Intel Xeon).", "r²SCAN saddle search and single point, in our DFT code, 3 runs (181 atoms): 415 to 468 s each on 8 vCPUs (AMD EPYC, Intel Xeon).", "single points in HSE06, DD-PBE0, HISS, with the search for lower states, in our DFT code, 6 runs (181 atoms): 40 to 62 s each on one H100.", "HSE06 saddle search and single point, in our DFT code, 3 runs (181 atoms): 38 to 44 s each on one H100.", "r²SCAN relaxation and single point, in our DFT code, 3 runs (181 atoms): 184 to 330 s each on 8 vCPUs (AMD EPYC, Intel Xeon).", "HSE06 relaxation and single point, in our DFT code, 3 runs (181 atoms): 22 to 26 s each on one H100.", "the whole cell's rough r²SCAN force constants, by finite differences, in our DFT code, 6 runs (181 atoms): 191 to 238 s each on one H100.", "single points in r²SCAN, HSE06, DD-PBE0, HISS, with the search for lower states, in our DFT code, 2 runs (181 atoms): 45 to 51 s each on one H100."]}